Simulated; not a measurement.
{"formula": "BaSnS3", "space_group": "Pnma", "property": "electric field gradients and quadrupole couplings", "method": {"name": "r²SCAN+rVV10", "program": "dft", "known_error": "In our tests on 74 crystals, 83 quadrupole couplings of various elements lay typically 10% from the measured ones, and within 25% four times in five, though small ones can be far off."}, "notes": ["The gradients are for atoms at rest. Vzz is the tensor's principal value of largest size. A coupling is the size of eQVzz/h, for the isotope's tabulated quadrupole moment Q (Stone, IAEA, INDC(NDS)-0833, 2021). A site's number counts its element's sites in the structure's order.", "Spin–orbit coupling is left out, which can move the gradients at and beside Sn. In our tests it moved some heavy elements' by next to nothing, and Bi's in Bi₂Se₃ by over half.", "The remaining notes are on the crystal's structure and ground state.", "The gap in r²SCAN+rVV10 is typically 20 to 30% too narrow, by our tests."], "caution": "Some of these results are doubtful; see the notes after them.", "structure": {"cell": {"a": 8.535, "b": 3.933, "c": 14.557}, "sites": [["Ba", "4c", 0.077, 0.25, 0.174], ["Sn", "4c", 0.3322, 0.25, 0.9427], ["S", "4c", 0.2104, 0.25, 0.7902], ["S", "4c", 0.3387, 0.25, 0.5025], ["S", "4c", 0.4718, 0.25, 0.1011]], "relaxed_in": "r²SCAN+rVV10", "starting_structure": "a calculated one from the Materials Project"}, "values": {"sites": {"Ba": {"Vzz_1e21_V_per_m2": -7.9, "asymmetry": 0.15, "isotope": "137Ba", "quadrupole_coupling_size_MHz": 45.1, "highest_NQR_line_MHz": 22.6}, "Sn": {"Vzz_1e21_V_per_m2": -8.34, "asymmetry": 0.51}, "S1": {"Vzz_1e21_V_per_m2": 13.1, "asymmetry": 0.31, "Vzz_axis": "towards a neighbouring Sn", "isotope": "33S", "quadrupole_coupling_size_MHz": 21.9, "highest_NQR_line_MHz": 11.1}, "S2": {"Vzz_1e21_V_per_m2": -10.8, "asymmetry": 0.81, "Vzz_axis": "at 89° to its shortest bond (to Sn)", "isotope": "33S", "quadrupole_coupling_size_MHz": 18.1, "highest_NQR_line_MHz": 10.0}, "S3": {"Vzz_1e21_V_per_m2": -5.66, "asymmetry": 0.27, "Vzz_axis": "at 71° to its shortest bond (to Sn)", "isotope": "33S", "quadrupole_coupling_size_MHz": 9.49, "highest_NQR_line_MHz": 4.8}}}, "ground_state": {"method": "r²SCAN+rVV10", "program": "dft", "energy_above_hull_meV_per_atom": 0, "magnetic_order": "none"}, "notes_on_the_results": {"notes": ["By Löwdin's projections, S1's p orbital along the axis of Vzz holds 1.36 electrons, and the two across it 1.68 each on average; S2's p orbital along the axis of Vzz holds 1.74 electrons, and the two across it 1.47 each on average; S3's p orbital along the axis of Vzz holds 1.63 electrons, and the two across it 1.49 each on average. These counts move charge from anions to cations, so they compare only between sites with like neighbours, and to about 0.03 electron. They can explain a change of tens of percent in a gradient, but no smaller one.", "Where the asymmetry is near 1, Vzz's sign and axis say little."]}, "run_times": {"this_property": ["r²SCAN+rVV10 single point with electric field gradients (20 atoms, 84 k-points): 14 s on 16 vCPUs (AMD EPYC).", "r²SCAN+rVV10 single point (20 atoms, 84 k-points): 21 s on 16 vCPUs (AMD EPYC).", "Together these used 9.3 vCPU-minutes."]}}